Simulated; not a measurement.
{"material": "amorphous SiO₂/largely crystalline HfO₂ with an oxide layer of 75% U and 25% Yb", "family": "dipole layers between amorphous silica and largely crystalline hafnia", "design": {"dopant": "U", "codopant": "Yb", "share": 25}, "added_cations_1e14_per_cm2": {"U": 5.44, "Yb": 1.81}, "method": "Learned potentials made this structure. NEP89 quenched the two films, and PET-MAD relaxed them, and then, with every mass set to 25 u, melted the middle of the stack at 5000 K, held it at 3200 K for 4.5 ps, cooled it to 1400 K in 9 ps and then to 100 K, and relaxed it. r²SCAN in VASP at 420 eV (PAW, Γ point, dipole correction) then relaxed it for up to 12 steps, towards 0.12 eV/Å. Atoms tagged 0 stayed where the potentials put them, and those tagged 2 moved as one body. A threshold shift is the vacuum step of a blank, which is the same stack with a layer of HfO₂, less this stack's. The learned potential is poor for open 4f shells, so it melted Lu in place of Yb, and only the DFT relaxation tells the two apart. There Yb is trivalent, with its 4f electrons held in the core, so their levels are left out of the gap. Our DFT code has no PAW file of Eu, Gd or Yb with 4f in the core, so VASP calculated these cells. The undoped ones are our DFT code's.", "check_against_measurements": "This method missed its check: for six elements, differences between mean shifts were 0.32 V off, where 0.25 was allowed and predicting no change gives 0.44. That supports a large change's direction, and not its size. The other quantities are unchecked. No measured shift was compared for U. No measured shift was compared for Yb.", "limits": "There is no silicon channel, gate metal or fixed charge, and the layer was put at the interface by hand. The potentials have no explicit long-range electrostatics. PET-MAD's energies favour large dipoles more than r²SCAN's do, so it probably exaggerates differences between layers. The slab's free faces can set its gap. The melt's height is fixed by an assumed volume for each oxide, which the added thickness mostly repeats.", "note": "This is one small glass. Its step scatters from glass to glass by 0.6 to 1.2 V, depending on the layer, so only the mean of many is a prediction. A state's shares are of its weight inside VASP's PAW spheres, and another division would give other shares.", "zero_of_the_shifts": "The blank only adds HfO₂ to HfO₂, which should shift nothing, yet its vacuum step lies 0.26 ± 0.05 V from that of the stack with no layer, for an unknown cause. So the zero of these shifts is unsure by about that much, and those from the blank were mostly more negative than the measured ones. This layer's mean shift is negative from the blank and positive from the stack with no layer, so the calculation doesn't show which way it moves a threshold.", "threshold_shift_of_all_cells_V": {"mean": -0.079, "standard_error": 0.065, "cells": 127, "mean_from_the_stack_with_no_layer": 0.186}, "r2SCAN": {"vacuum_step_hafnia_less_silica_eV": -0.923, "slab_gap_eV": 1.807, "highest_filled_state_shares": {"Si": 0.0, "O": 0.92, "Hf": 0.05, "U": 0.03, "Yb": 0.0}, "lowest_empty_state_shares": {"Si": 0.0, "O": 0.03, "Hf": 0.0, "U": 0.96, "Yb": 0.0}, "threshold_shift_V": -1.159, "largest_force_left_eV_per_angstrom": 0.453, "dopants": {"U": {"effective_coordination_number": 4.99, "oxygen_bond_angstrom": 2.05, "share_of_its_oxygens_on_Si": 0.23, "share_of_its_oxygens_on_Hf": 0.61}, "Yb": {"effective_coordination_number": 4.99, "oxygen_bond_angstrom": 2.176, "share_of_its_oxygens_on_Si": 0.64, "share_of_its_oxygens_on_Hf": 0.36}}, "Si_O_Si_bridges": 40, "oxygens_on_one_Si": 16, "O_O_bonds": 0}, "structure_from_the_learned_potentials": {"cell_angstrom": [10.5, 10.5, 30.0], "elements": "Si Si Si O O Si O Si O O O O O Si O Si O Si O O O Si O O Si O O O O O Si Si Si O Si Si O Si O O O O Si O Si O O O O O Si Si O O O Si Si O O O Si O O Si O O O O O O O O Hf O O O Hf O O O O O O O O O O O Hf Hf O O O O Hf O Hf Hf Hf Hf Hf O O O O Hf O Hf O Hf Hf O O O O Hf O O Hf O Hf Hf Hf O O Hf Hf O Hf Hf O O O O Hf O O O O O O O O O U O O Yb O U O O O O O O Yb O O U O U U O O O O O O O O O U", "tags": "10000010011110101010001000001111110011000001101000111111111011110110100012221221221222211111122111212121121212221121112221122111221221211122122111111111111111111111111111111", "positions_angstrom": [[0.628, 6.923, 11.981], [4.351, 6.326, 8.726], [2.448, 8.462, 7.877], [2.838, 4.144, 6.037], [7.627, 9.33, 5.179], [5.653, 1.527, 7.627], [4.86, 0.971, 8.923], [7.677, 0.293, 5.874], [6.146, 0.677, 6.307], [2.963, 8.12, 17.174], [6.82, 7.77, 12.035], [3.795, 6.666, 10.219], [3.517, 3.049, 14.915], [7.079, 5.138, 5.98], [5.523, 3.356, 16.459], [1.261, 4.443, 6.287], [2.555, 4.358, 9.986], [0.442, 7.311, 6.228], [2.487, 0.358, 10.271], [1.574, 8.473, 6.494], [0.241, 3.421, 5.486], [9.214, 2.897, 5.802], [8.005, 5.402, 12.358], [8.537, 1.519, 5.143], [8.112, 7.9, 5.81], [5.745, 7.101, 8.568], [7.882, 7.853, 7.43], [10.353, 6.924, 7.679], [0.002, 6.739, 10.478], [7.877, 10.07, 11.417], [10.47, 7.706, 9.17], [9.172, 10.228, 10.457], [7.033, 6.273, 11.419], [9.406, 8.901, 9.54], [7.291, 6.694, 8.42], [4.309, 4.074, 6.716], [3.185, 4.75, 17.148], [5.478, 10.246, 14.953], [3.362, 9.729, 8.225], [4.557, 2.524, 7.028], [8.149, 4.062, 5.418], [8.451, 0.153, 7.292], [8.473, 1.536, 8.16], [0.036, 0.111, 11.261], [3.258, 0.713, 8.897], [7.405, 5.312, 7.571], [1.405, 8.438, 9.109], [3.285, 7.091, 7.792], [7.002, 2.208, 8.23], [9.685, 7.836, 5.375], [0.06, 8.922, 14.169], [0.534, 4.593, 13.938], [7.778, 6.463, 9.942], [0.932, 5.39, 12.519], [5.646, 5.431, 11.365], [6.588, 9.366, 12.134], [1.276, 1.154, 11.084], [8.95, 1.084, 9.604], [0.832, 2.496, 10.26], [4.376, 4.826, 8.15], [8.056, 4.52, 13.735], [10.216, 7.807, 12.986], [7.06, 5.115, 14.901], [1.665, 3.362, 9.09], [0.984, 4.418, 7.907], [2.432, 2.053, 8.371], [5.59, 6.184, 16.706], [9.368, 2.627, 7.4], [0.707, 3.022, 13.814], [7.318, 6.586, 5.245], [1.026, 5.926, 5.649], [5.529, 4.662, 5.79], [6.19, 9.815, 20.48], [3.822, 6.34, 23.034], [6.31, 1.094, 24.794], [3.822, 9.84, 23.036], [6.195, 2.777, 20.643], [6.352, 6.34, 22.837], [1.105, 6.336, 22.858], [1.455, 0.173, 18.578], [6.309, 4.591, 24.791], [3.51, 1.086, 24.854], [2.389, 4.698, 20.963], [8.749, 8.088, 24.857], [1.064, 4.587, 24.814], [6.31, 8.097, 24.787], [9.079, 2.833, 23.042], [4.238, 8.131, 13.293], [8.891, 8.052, 18.766], [1.284, 9.071, 17.12], [0.029, 8.289, 21.286], [9.637, 6.482, 19.932], [2.421, 0.973, 20.916], [6.351, 9.847, 22.833], [2.361, 6.337, 24.437], [8.09, 7.703, 16.968], [1.032, 6.509, 20.65], [7.612, 5.812, 16.805], [10.197, 1.085, 23.337], [1.066, 4.959, 16.996], [7.602, 9.838, 24.422], [6.304, 0.897, 15.775], [1.106, 9.838, 22.856], [9.658, 5.405, 17.448], [10.39, 4.493, 21.169], [2.361, 2.836, 24.437], [7.384, 6.389, 19.009], [10.194, 4.585, 23.34], [5.474, 8.04, 21.198], [7.602, 6.338, 24.424], [2.361, 9.837, 24.438], [9.079, 9.836, 23.04], [7.97, 9.145, 20.094], [0.84, 2.976, 16.749], [6.354, 2.836, 22.834], [1.089, 2.81, 20.738], [10.476, 1.033, 21.174], [5.302, 1.054, 21.229], [7.602, 2.834, 24.423], [3.509, 8.087, 24.853], [4.94, 4.59, 23.318], [8.999, 4.652, 19.448], [6.172, 6.197, 20.625], [1.106, 2.831, 22.855], [3.825, 2.838, 23.038], [4.863, 7.952, 17.479], [6.837, 2.194, 17.499], [9.505, 4.936, 14.352], [4.94, 8.091, 23.316], [4.942, 1.09, 23.317], [2.105, 1.094, 12.47], [1.065, 8.089, 24.814], [8.748, 4.584, 24.855], [1.601, 5.74, 18.83], [10.195, 8.088, 23.339], [9.492, 10.276, 17.924], [0.255, 8.241, 15.624], [4.619, 6.308, 19.237], [1.066, 1.089, 24.814], [8.752, 1.084, 24.856], [5.039, 4.56, 21.176], [9.079, 6.337, 23.045], [3.508, 4.589, 24.852], [9.569, 10.169, 14.132], [3.503, 4.55, 19.226], [1.074, 0.411, 16.077], [2.313, 2.961, 19.112], [8.128, 1.117, 14.482], [2.118, 7.548, 11.886], [3.252, 9.456, 12.565], [3.504, 3.711, 12.418], [7.848, 2.949, 13.546], [2.397, 8.187, 20.567], [7.641, 3.975, 17.919], [4.073, 5.754, 13.976], [5.13, 3.174, 18.991], [2.054, 1.613, 14.535], [7.11, 1.466, 19.34], [5.331, 8.945, 15.848], [3.508, 5.318, 11.66], [0.413, 8.239, 18.671], [4.619, 4.605, 15.364], [10.418, 1.405, 17.573], [7.515, 4.383, 20.739], [1.616, 9.419, 13.787], [6.599, 10.011, 13.681], [5.135, 9.806, 11.538], [1.406, 5.321, 15.102], [5.401, 9.343, 18.751], [10.099, 2.884, 19.2], [8.597, 1.884, 16.465], [4.067, 0.215, 14.261], [1.35, 9.883, 20.674]]}, "structure_after_r2SCAN": {"cell_angstrom": [10.5, 10.5, 30.0], "elements": "Si Si Si O O Si O Si O O O O O Si O Si O Si O O O Si O O Si O O O O O Si Si Si O Si Si O Si O O O O Si O Si O O O O O Si Si O O O Si Si O O O Si O O Si O O O O O O O O Hf O O O Hf O O O O O O O O O O O Hf Hf O O O O Hf O Hf Hf Hf Hf Hf O O O O Hf O Hf O Hf Hf O O O O Hf O O Hf O Hf Hf Hf O O Hf Hf O Hf Hf O O O O Hf O O O O O O O O O U O O Yb O U O O O O O O Yb O O U O U U O O O O O O O O O U", "tags": "10000010011110101010001000001111110011000001101000111111111011110110100012221221221222211111122111212121121212221121112221122111221221211122122111111111111111111111111111111", "positions_angstrom": [[1.008, 7.19, 11.832], [4.351, 6.326, 8.726], [2.448, 8.462, 7.877], [2.838, 4.144, 6.037], [7.627, 9.33, 5.179], [5.653, 1.527, 7.627], [4.849, 0.986, 8.917], [7.677, 0.293, 5.874], [6.146, 0.677, 6.307], [3.324, 7.962, 17.162], [6.965, 7.674, 12.064], [3.78, 6.356, 10.262], [4.234, 3.08, 14.773], [7.079, 5.138, 5.98], [6.227, 3.521, 16.323], [1.261, 4.443, 6.287], [2.737, 3.961, 9.961], [0.442, 7.311, 6.228], [2.617, 0.454, 10.335], [1.574, 8.473, 6.494], [0.241, 3.421, 5.486], [9.214, 2.897, 5.802], [8.31, 5.366, 12.237], [8.537, 1.519, 5.143], [8.112, 7.9, 5.81], [5.745, 7.101, 8.568], [7.882, 7.853, 7.43], [10.353, 6.924, 7.679], [0.205, 6.797, 10.47], [8.025, 10.026, 11.501], [10.472, 7.726, 9.146], [9.23, 10.224, 10.45], [7.289, 6.233, 11.354], [9.393, 8.893, 9.533], [7.291, 6.694, 8.42], [4.309, 4.074, 6.716], [3.71, 4.587, 17.0], [5.721, 10.263, 14.989], [3.362, 9.729, 8.225], [4.557, 2.524, 7.028], [8.149, 4.062, 5.418], [8.451, 0.153, 7.292], [8.473, 1.536, 8.16], [0.11, 0.081, 11.221], [3.254, 0.703, 8.874], [7.405, 5.312, 7.571], [1.356, 8.542, 9.042], [3.285, 7.091, 7.792], [7.002, 2.208, 8.23], [9.685, 7.836, 5.375], [0.346, 8.895, 14.177], [1.22, 4.897, 13.753], [7.961, 6.547, 9.874], [1.664, 5.789, 12.41], [5.977, 5.311, 11.101], [6.745, 9.279, 12.177], [1.33, 1.147, 11.118], [8.939, 1.072, 9.607], [0.803, 2.434, 10.224], [4.376, 4.826, 8.15], [8.613, 4.525, 13.596], [10.521, 7.831, 12.952], [7.7, 5.149, 14.814], [1.637, 3.237, 9.016], [0.984, 4.418, 7.907], [2.321, 1.921, 8.239], [6.042, 6.193, 16.512], [9.368, 2.627, 7.4], [1.751, 3.434, 13.463], [7.318, 6.586, 5.245], [1.026, 5.926, 5.649], [5.529, 4.662, 5.79], [6.703, 9.537, 20.454], [4.4, 6.079, 22.915], [6.887, 0.833, 24.674], [4.4, 9.579, 22.916], [6.769, 2.544, 20.543], [6.929, 6.08, 22.717], [1.682, 6.075, 22.738], [1.851, 0.089, 18.478], [6.886, 4.331, 24.671], [4.088, 0.826, 24.735], [2.953, 4.393, 20.825], [9.327, 7.827, 24.737], [1.642, 4.326, 24.694], [6.887, 7.836, 24.667], [9.656, 2.572, 22.922], [4.35, 8.196, 13.4], [9.405, 7.862, 18.697], [1.668, 8.966, 17.008], [0.562, 8.04, 21.176], [10.21, 6.255, 19.792], [2.976, 0.739, 20.792], [6.929, 9.586, 22.713], [2.939, 6.076, 24.318], [8.564, 7.559, 16.927], [1.564, 6.286, 20.548], [8.1, 5.688, 16.768], [10.774, 0.824, 23.217], [1.556, 4.856, 16.873], [8.18, 9.578, 24.302], [6.601, 0.916, 15.762], [1.684, 9.578, 22.736], [10.16, 5.263, 17.307], [10.951, 4.242, 21.058], [2.938, 2.575, 24.317], [7.92, 6.227, 18.952], [10.771, 4.324, 23.22], [6.017, 7.766, 21.108], [8.18, 6.077, 24.304], [2.938, 9.577, 24.318], [9.656, 9.575, 22.92], [8.497, 9.02, 19.964], [1.344, 2.892, 16.389], [6.931, 2.576, 22.714], [1.671, 2.563, 20.609], [11.028, 0.799, 21.051], [5.893, 0.818, 21.101], [8.179, 2.574, 24.303], [4.087, 7.826, 24.734], [5.518, 4.329, 23.198], [9.547, 4.445, 19.357], [6.712, 5.942, 20.531], [1.684, 2.571, 22.735], [4.402, 2.578, 22.918], [5.214, 7.851, 17.459], [7.273, 2.147, 17.44], [10.128, 4.95, 14.002], [5.517, 7.83, 23.196], [5.519, 0.829, 23.197], [2.083, 1.087, 12.552], [1.643, 7.828, 24.694], [9.326, 4.324, 24.735], [2.13, 5.513, 18.726], [10.772, 7.827, 23.22], [10.022, 10.061, 17.618], [0.526, 8.171, 15.611], [5.175, 6.059, 19.096], [1.643, 0.828, 24.694], [9.329, 0.823, 24.736], [5.58, 4.299, 21.029], [9.657, 6.076, 22.925], [4.086, 4.328, 24.732], [9.855, 10.145, 14.172], [4.05, 4.309, 19.089], [1.575, 0.36, 15.983], [2.89, 2.727, 18.948], [8.388, 1.064, 14.378], [2.235, 8.205, 11.568], [3.451, 9.564, 12.571], [4.419, 3.037, 11.985], [8.408, 2.94, 13.487], [2.92, 7.958, 20.421], [8.189, 3.867, 17.867], [4.527, 5.435, 13.509], [5.7, 2.872, 18.835], [2.538, 1.814, 14.549], [7.811, 1.446, 19.226], [5.59, 8.989, 15.921], [3.956, 4.731, 11.504], [0.91, 8.108, 18.592], [5.155, 4.683, 15.251], [10.865, 1.289, 17.389], [8.059, 4.189, 20.638], [1.905, 9.377, 13.872], [6.797, 9.94, 13.719], [5.336, 9.772, 11.549], [1.91, 5.549, 15.085], [5.778, 9.174, 18.773], [10.725, 2.726, 19.03], [9.041, 1.751, 16.362], [4.312, 0.3, 14.336], [1.861, 9.658, 20.539]]}, "run_times": ["melt and quench of 2 cells with the learned potential PET-MAD, 64 runs (173 atoms): 2,969 to 5,810 s each on 4 vCPUs (AMD EPYC, Intel Xeon).", "r²SCAN relaxation in VASP, 127 runs (173 atoms): 1,730 to 6,597 s each on 16 vCPUs (AMD EPYC, Intel Xeon).", "HSE06 single point in VASP, 4 runs (173 atoms): 1,782 to 3,195 s each on 16 vCPUs (AMD EPYC, Intel Xeon).", "r²SCAN relaxation in VASP, with no result as it passed its time limit: 24,004 s on 16 vCPUs (Intel Xeon)."]}